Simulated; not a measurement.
{"formula": "Ca4Pu3ZrN8", "space_group": "R-3m", "property": "Bader charges", "method": {"name": "r²SCAN, with Bader's analysis of the density", "program": "our DFT code", "known_error": "In our tests on over 100 crystals, our DFT code's and VASP's mean charges of an element differed by 0.01 e in the median, and by about 0.3 e at most, in perchlorates, where our DFT code's match a calculation with all the electrons."}, "notes": ["Sites are numbered by element in the order of the structure's list, and are given only where an element's atoms differ by 0.05 e or more.", "A Bader charge is not an oxidation state: in a salt it's usually smaller, and in an alloy it also counts how the atoms share the space.", "Our own script averages the atoms' charges, and gives any maximum of the density on a bond between two like atoms of a non-metal or metalloid to those atoms.", "The remaining notes are on the crystal's structure and ground state.", "A partly filled 5f shell has several states in r²SCAN, and a calculation can end in one that is up to 0.1 eV per atom above the lowest, with another gap and another ranking of the magnetic orders.", "r²SCAN puts the filled 5f levels of plutonium too high and the empty ones too low, so the real gap may be much wider than r²SCAN's. Spin–orbit coupling, which is left out, splits the 5f bands of plutonium, and may change the band gap markedly.", "r²SCAN can choose the wrong magnetic order, or give one to a crystal that really has none."], "caution": "The crystal's structure or ground state is in some doubt; see the notes after the results.", "values": {"mean_charges_e": {"Ca": 1.45, "Pu": 1.98, "Zr": 2.28, "N": -1.75}, "charges_of_unlike_sites_e": {"N1": -1.7, "N2": -1.77}, "mean_basin_volumes_Å3": {"Ca": 12.2, "Pu": 16.6, "Zr": 11.6, "N": 15.5}}, "structure": {"cell": {"a": 6.909, "c": 16.977}, "sites": [["Ca", "3a", 0, 0, 0], ["Ca", "9e", 0.5, 0, 0], ["Pu", "9d", 0.5, 0, 0.5], ["Zr", "3b", 0, 0, 0.5], ["N", "6c", 0, 0, 0.2397], ["N", "18h", 0.1623, 0.8377, 0.5726]], "relaxed_in": "r²SCAN", "starting_structure": "a calculated one from the Alexandria database"}, "ground_state": {"method": "r²SCAN", "program": "our DFT code", "energy_above_hull_meV_per_atom": null, "magnetic_order": "ferromagnetic"}, "notes_on_the_results": {"notes": ["The remaining notes are on the crystal's structure and ground state.", "The ground state's moments on plutonium are the spins alone, without the orbital moments that spin–orbit coupling brings. The real moments on plutonium, and their order, may be quite different, or they may vanish.", "An order of the f orbitals shifts atoms by up to 0.02 Å, which is averaged out in the structure that is given.", "The f electrons can settle in several states here, and a plain start needn't reach the lowest. So after a first relaxation and search of the magnetic orders, our DFT code searched for it, on coarse settings and with no symmetry imposed. The r²SCAN structure and order were then found again, starting from that search's orbitals, which may have less symmetry than the structure that is given. A lower state may still exist, as in a larger cell. The crystal isn't compared with competing phases, since their orbitals weren't searched in that way. The ground state wasn't run with spin–orbit coupling, since such a run can't be started from chosen orbitals here."]}, "run_times": {"this_property": ["Our DFT code, r²SCAN single point with Bader charges (16 atoms, 6×6×6 k-mesh, spin-polarised): 5.5 min on 4 vCPUs (Intel Xeon)."]}}